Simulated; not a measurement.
{"property": "migration barrier of a dopant or an impurity", "host": "NiSi", "host_structure": "orthorhombic", "guest": "Pd", "defect": "Pd on a site of Ni, paired with a vacancy of Ni", "definition": "The highest point of the lowest path that was found on which the guest can travel without end in at least one direction, counted from the defect's lowest form (a form is a relaxed local minimum). As for diffusion in equilibrium, the path needn't pass through that form, though a guest that starts there has to get out of it first. Only paths on which the vacancy stays within 4.3 Å of the guest's site count, so the path has any way that the vacancy needs round the guest as well as their exchange. At most one host atom may be on a site of another element, and it has to stay near the guest. It leaves out the energy to form the vacancy.", "method": "Plane-wave PAW DFT in our DFT code, on the host's r²SCAN lattice, with the supercell fixed and all atoms free. Forms were relaxed from many starts and joined by climbing-image elastic bands, in r²SCAN at 420 eV, in 96 sites with 2×2×2 k-points. In all it took 32 relaxations and 53 bands in r²SCAN. r²SCAN's barrier is from single points on the deciding structures, at 520 eV with 4×4×4 k-points. It has no spin polarisation. There is no zero-point, thermal, spin–orbit or added dispersion term.", "known_errors": "r²SCAN missed 10 measured activation energies of solutes in Cu and Al by 0.23 eV on average (at worst 0.56 too low). No other host was checked. The search can miss a lower form or path. A second one, with other random starts and twice the effort, moved 3 of 97 barriers by over 0.1 eV. VASP, on the same structures, came within 0.02 eV of 18 r²SCAN barriers of closed-shell defects in hosts with a gap, on average, and 0.11 at worst.", "migration_barrier_eV": {"r2SCAN": 2.58}, "r2SCAN_barrier_is_for_travel": "in all three dimensions, to within about 0.05 eV", "highest_hop_in_which_the_guest_moves": {"top_over_the_lowest_form_eV": {"r2SCAN": 1.98}, "top_over_its_own_lower_end_in_r2SCAN_as_relaxed_eV": 1.88}, "directions": {"about": "These are r²SCAN's as relaxed, and those by extent count from form A. Directions and planes are in the conventional cell, and stand for their equivalents, which together may span more dimensions than one path does. All but the lowest had a lighter search, and so are upper bounds.", "r2SCAN_barriers_by_extent_of_travel_eV": {"along [0 1 0]": 2.55, "in all three dimensions": 2.59}}, "path": {"about": "Structures and energies here are r²SCAN's as relaxed, before the final single points, and energies count from form A. A letter stands for all of a form's copies by symmetry, and a hop may be taken either way. Up to five of the lowest forms are listed, with those on the path. Other atoms than those named may lie well off their sites.", "forms": {"A": {"r2SCAN_energy_eV": 0.0, "is": "Pd on a site of Ni, with a site of Ni empty 4.2 Å from its own. Nearest to the guest are 6 Si at 2.36 to 2.50 Å and 4 Ni at 2.64 to 2.78 Å."}, "B": {"r2SCAN_energy_eV": 0.03, "is": "Pd on a site of Ni, with a site of Ni empty 4.2 Å from its own. Nearest to the guest are 6 Si at 2.39 to 2.50 Å and 4 Ni at 2.66 to 2.72 Å."}, "C": {"r2SCAN_energy_eV": 0.05, "is": "Pd on a site of Ni, with a site of Ni empty 4.1 Å from its own. Nearest to the guest are 6 Si at 2.35 to 2.54 Å and 4 Ni at 2.66 to 2.74 Å."}, "D": {"r2SCAN_energy_eV": 0.05, "is": "Pd on a site of Ni, with a site of Ni empty 4.1 Å from its own. Nearest to the guest are 6 Si at 2.36 to 2.52 Å and 4 Ni at 2.67 to 2.72 Å."}, "E": {"r2SCAN_energy_eV": 0.05, "is": "Pd on a site of Ni, with a site of Ni empty 3.9 Å from its own. Nearest to the guest are 6 Si at 2.35 to 2.52 Å and 4 Ni at 2.65 to 2.74 Å."}, "F": {"r2SCAN_energy_eV": 0.05, "is": "Pd on a site of Ni, with a site of Ni empty 4.3 Å from its own. Nearest to the guest are 6 Si at 2.36 to 2.48 Å and 4 Ni at 2.66 to 2.72 Å."}, "G": {"r2SCAN_energy_eV": 0.06, "is": "Pd on a site of Ni, with a site of Ni empty 2.6 Å from its own. Nearest to the guest are 6 Si at 2.33 to 2.49 Å and 3 Ni at 2.69 to 2.73 Å."}, "H": {"r2SCAN_energy_eV": 0.08, "is": "Pd on a site of Ni, with a site of Ni empty 2.7 Å from its own. Nearest to the guest are 6 Si at 2.36 to 2.49 Å and 3 Ni at 2.65 to 2.70 Å."}, "I": {"r2SCAN_energy_eV": 0.08, "is": "Pd on a site of Ni, with a site of Ni empty 3.4 Å from its own. Nearest to the guest are 6 Si at 2.36 to 2.51 Å and 4 Ni at 2.65 to 2.77 Å."}}, "hops": [{"hop": 1, "between": ["G", "A"], "largest_moves": "Ni by 2.8 Å", "r2SCAN_energies_along_it_eV": [0.06, 0.44, 1.53, 2.15, 1.99, 1.48, 0.86, 0.16, 0.0]}, {"hop": 2, "between": ["A", "F"], "largest_moves": "Ni by 2.8 Å", "r2SCAN_energies_along_it_eV": [0.0, 0.4, 1.56, 2.17, 2.07, 1.65, 0.98, 0.22, 0.06]}, {"hop": 3, "between": ["I", "F"], "largest_moves": "Ni by 2.7 Å", "r2SCAN_energies_along_it_eV": [0.08, 0.48, 1.61, 2.38, 2.55, 2.42, 1.82, 1.06, 0.23, 0.05], "is_the_highest": true}, {"hop": 4, "between": ["H", "I"], "largest_moves": "Ni by 2.8 Å", "r2SCAN_energies_along_it_eV": [0.08, 0.35, 1.1, 1.87, 2.03, 1.66, 1.01, 0.29, 0.08]}, {"hop": 5, "between": ["H", "H"], "largest_moves": "Pd by 2.6 Å", "r2SCAN_energies_along_it_eV": [0.08, 0.38, 1.43, 1.96, 1.61, 0.88, 0.27, 0.08]}], "a_sequence_of_hops_that_repeats": [1, 1, 2, 3, 4, 5, 4, 3, 2], "at_the_highest_saddle": "Nearest to the guest are 6 Si at 2.36 to 2.53 Å and 4 Ni at 2.65 to 2.79 Å."}, "r2SCAN_as_relaxed_by_sites_in_the_supercell_eV": {"96": 2.55}, "structures": {"about": "The cells are the host's r²SCAN ones. The atoms are those within 4.5 Å of the guest, in Å from it, as r²SCAN relaxed them. The saddle needn't lie beside the lowest form.", "space_group": "Pnma (62)", "conventional_cell_ang": [[5.101, 0.0, 0.0], [0.0, 3.352, 0.0], [0.0, 0.0, 5.566]], "supercell_ang": [[0.0, 0.0, -11.131], [0.0, -10.057, -5.566], [-10.202, 0.0, -5.566]], "lowest_form": ["Pd 0.00 0.00 0.00", "Si -1.72 -0.06 -1.62", "Si -0.94 -1.78 1.30", "Si 1.68 1.66 -0.63", "Si 0.96 -0.06 2.28", "Si -1.15 1.67 1.44", "Si 1.66 -1.77 -0.63", "Ni -2.55 -0.10 0.65", "Ni 2.60 -0.06 0.67", "Ni -0.05 1.64 -2.15", "Ni -0.05 -1.75 -2.16", "Ni 0.01 3.23 0.01", "Ni 0.03 -3.41 -0.02", "Si 0.91 -0.06 -3.39", "Si 3.45 -0.07 -1.54", "Ni -0.03 1.63 3.46", "Si -3.46 1.62 -0.58", "Ni -0.05 -1.75 3.47", "Si -3.47 -1.76 -0.63", "Si -1.65 3.30 -1.54", "Si 0.90 3.28 2.18", "Ni 2.52 1.63 2.78", "Ni 2.51 1.62 -2.81", "Si -1.64 -3.43 -1.55", "Ni 2.52 -1.75 2.77", "Si 0.91 -3.41 2.18", "Ni 2.51 -1.74 -2.82", "Ni -2.61 1.64 -2.81", "Ni -2.60 -1.67 2.80", "Ni -2.60 -1.77 -2.83", "Ni -2.53 3.35 0.64", "Ni 2.59 3.30 0.67", "Ni -2.52 -3.40 0.66", "Si -1.65 0.05 3.98", "Ni 2.59 -3.42 0.66"], "highest_saddle": ["Pd 0.00 0.00 0.00", "Si -1.74 0.15 -1.59", "Si -0.97 1.79 1.28", "Si 1.67 -1.62 -0.63", "Si 0.93 0.11 2.27", "Si -1.17 -1.85 1.16", "Si 1.67 1.80 -0.63", "Ni -2.57 0.00 0.64", "Ni -0.03 -1.47 -2.23", "Ni 2.60 0.12 0.68", "Ni -0.04 1.78 -2.15", "Ni 0.05 3.42 -0.04", "Si 0.92 0.16 -3.46", "Ni -0.09 -1.60 3.40", "Si 3.44 0.09 -1.53", "Si -3.25 -1.86 -0.63", "Ni -0.04 1.82 3.45", "Ni -1.55 -3.62 -0.27", "Si -3.49 1.74 -0.59", "Si 0.87 -3.24 2.10", "Ni 2.49 -1.59 2.74", "Si -1.65 3.41 -1.50", "Ni 2.50 -1.57 -2.82", "Ni 2.51 1.80 2.76", "Si 0.92 3.44 2.15", "Ni -2.63 -1.54 2.84", "Ni 2.52 1.78 -2.82", "Ni -2.64 -1.41 -2.93", "Ni 2.58 -3.26 0.65", "Ni -2.64 1.78 2.76", "Si -1.50 -3.20 -2.39", "Ni -2.63 1.84 -2.82", "Ni -2.54 3.41 0.66", "Si -1.66 0.14 4.02", "Ni 2.59 3.48 0.64"]}, "warnings_in_any_run_including_those_set_aside": {"cutoff_below_recommended": "The cutoff of 420 eV is below the recommended 500 eV.", "neb_end_point": "The last end point is at least 1.450 eV higher than another geometry on the same side of the energy maximum, so the barrier from this end point is underestimated."}, "run_times": ["a stretch of the search, which is many r²SCAN relaxations and elastic bands, in our DFT code, 5 runs (95 atoms): 2,353 to 6,277 s each on 16 vCPUs (AMD EPYC).", "r²SCAN single point, at the higher cutoff and on the finer mesh, in our DFT code, 7 runs (95 atoms): 179 to 214 s each on 16 vCPUs (AMD EPYC)."]}